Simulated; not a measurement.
{"formula": "K2[B(OH)3](C2O4)", "space_group": "Pnma", "property": "relaxed structure and formation energy", "method": {"name": "r²SCAN+rVV10", "program": "dft", "known_error": "On molecular and organic crystals with hydrogen in our tests, none with a Hubbard U, it put 14 formation energies 0.1 eV per atom below their measured enthalpies, and made volumes 5% too small, on average. Its competing phases and elements may have used any of our builds. Put on one zero, their energies agreed within 0.13 meV per atom in nine of ten, but about one magnetic run in fifty ended in another state."}, "notes": ["A learned potential took the relaxation's first steps, and DFT finished it. No distortion of lower symmetry was looked for, except any that an order of spins or orbitals brings, so the crystal may be unstable against one.", "The hull is built from a list of measured and predicted phases of these elements, in the same method. Most of those were relaxed by a learned potential and then loosely by DFT, which in a few left the potential's cell as it was.", "The formation energy leaves out zero-point energy, which matters with so much hydrogen.", "A label such as H1 counts that element's sites, in the structure's order.", "Our list of phases has no other structure of this formula, so none was compared.", "The gap in r²SCAN+rVV10 is typically 20 to 30% too narrow, by our tests."], "values": {"formation_energy_eV_per_atom": -1.684, "energy_above_hull_meV_per_atom": 44, "cohesive_energy_eV_per_atom": 5.05, "band_gap_eV": 3.97, "gap_is_direct": false, "least_direct_gap_eV": 3.99, "density_g_per_cm3": 2.16, "volume_Å3_per_atom": 11.69, "magnetic_order": "none", "dimensions_of_bonding": 3, "is_polar": false, "nearest_neighbours_Å": {"H–O": 0.98, "C–O": 1.25, "B–O": 1.36, "K–O": 2.67}, "neighbours": {"K": "8 O at 2.67 to 3.09 Å", "H1 and H3": "1 O at 1.00 Å, facing 1 O at 1.56 to 1.57 Å (O–H···O 171 to 173°)", "H2": "1 O at 0.98 Å, facing 1 O at 1.86 Å (O–H···O 157°)", "B": "3 O (1 at 1.36, 1 at 1.37 and 1 at 1.38 Å)", "C1 and C2": "2 O at 1.25 to 1.26 Å (124 to 127° apart) and 1 C at 1.57 Å", "O1": "1 C at 1.25 Å and 4 K (2 at 2.73 and 2 at 3.09 Å)", "O2, O3 and O7": "1 C at 1.25 to 1.26 Å and 2 K at 2.67 to 2.90 Å", "O4, O5 and O6": "1 H at 0.98 to 1.00 Å, 1 B at 1.36 to 1.38 Å and 2 K at 2.73 to 2.78 Å"}, "shortest_distances_of_other_pairs_Å": {"K–K": 3.4, "K–C": 3.46}, "lowest_mixture_of_other_formulas": [{"formula": "KHCO3", "space_group": "P-1", "share_of_atoms": 0.6, "formation_energy_eV_per_atom": -1.664, "structure_is_from": "the Materials Project"}, {"formula": "K2B4O5(OH)4·H2O", "space_group": "P-1", "share_of_atoms": 0.367, "formation_energy_eV_per_atom": -1.992}, {"formula": "C", "share_of_atoms": 0.033}], "energy_above_that_mixture_meV_per_atom": 44}, "measured": ["Measured at 302 K: a = 13.158 Å, b = 7.059 Å and c = 7.833 Å (Wang et al., Chemical Communications, 2024; COD 7133893). The relaxed volume is 3.6% smaller. In the measured cell, the relaxed fractional coordinates put every atom but H within 0.05 Å of its measured place, and every H within 0.13 Å. A measured place of H is often rough, above all where it was found with X-rays, which hardly see H and put it too near the atom that it is bonded to.", "Measured: volume 12.13 Å³/atom (302 K, diffraction)."], "structure": {"cell": {"a": 13.176, "b": 6.8, "c": 7.829}, "sites": [["K", "8d", 0.1056, 0.0004, 0.1877], ["H", "4c", 0.2618, 0.25, 0.464], ["H", "4c", 0.2771, 0.25, 0.0287], ["H", "4c", 0.4622, 0.25, 0.0828], ["B", "4c", 0.3519, 0.25, 0.2611], ["C", "4c", 0.0898, 0.25, 0.6129], ["C", "4c", 0.1407, 0.25, 0.7946], ["O", "4c", 0.08, 0.25, 0.9177], ["O", "4c", 0.1438, 0.25, 0.4814], ["O", "4c", 0.2363, 0.25, 0.8017], ["O", "4c", 0.2692, 0.25, 0.1535], ["O", "4c", 0.3355, 0.25, 0.4334], ["O", "4c", 0.4505, 0.25, 0.2094], ["O", "4c", 0.494, 0.25, 0.8892]], "relaxed_in": "r²SCAN+rVV10", "before_relaxation": {"source": "a measured one from the Crystallography Open Database", "space_group": "Pnma", "cell": {"a": 13.158, "b": 7.059, "c": 7.833}, "sites": [["K", "8d", 0.1061, 0.0001, 0.1899], ["H", "4c", 0.2681, 0.25, 0.4657], ["H", "4c", 0.2844, 0.25, 0.0394], ["H", "4c", 0.4583, 0.25, 0.0908], ["B", "4c", 0.3524, 0.25, 0.2635], ["C", "4c", 0.0905, 0.25, 0.6168], ["C", "4c", 0.1414, 0.25, 0.7978], ["O", "4c", 0.0815, 0.25, 0.9199], ["O", "4c", 0.1442, 0.25, 0.4878], ["O", "4c", 0.2363, 0.25, 0.8046], ["O", "4c", 0.27, 0.25, 0.1577], ["O", "4c", 0.3373, 0.25, 0.4337], ["O", "4c", 0.4501, 0.25, 0.2104], ["O", "4c", 0.4957, 0.25, 0.8867]]}}, "notes_on_the_results": {"notes": ["The formation energy is relative to bcc K, H₂ molecules, α-rhombohedral B, graphite and O₂ molecules.", "The relaxed crystal is itself among the listed phases, and the Materials Project or the COD lists a sample in its space group.", "No moments survive from a start with parallel spins.", "The band gap is indirect, from the zone-boundary point k = (0, 0, 0.5) to Γ. The least direct gap lies at Γ. Here k is in the reciprocal axes of the conventional cell."]}, "run_times": {"relaxation_and_ground_state": ["The learned potential PET-MAD, first guess at the structure, which DFT may not use (60 atoms): 23 s on 4 vCPUs (AMD EPYC).", "r²SCAN+rVV10 single point, 2 runs (60 atoms): 18 s (72 k-points) and 21 s (18 k-points, spin-polarised) on 16 vCPUs (AMD EPYC).", "r²SCAN+rVV10 relaxation (60 atoms, 18 k-points, 8 steps): 20 s on 16 vCPUs (AMD EPYC).", "r²SCAN+rVV10 single point with band energies, 2 runs (60 atoms, 18 k-points): 20 s (bands at 20 k-points) and 21 s (bands at 36 k-points) on 16 vCPUs (AMD EPYC).", "Together these used 28 vCPU-minutes."]}}